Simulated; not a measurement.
{"formula": "LaPd3Si", "space_group": "Imma", "property": "optical response and colour of a metal", "method": {"name": "r²SCAN", "program": "dft", "known_error": "In our tests on 21 metals, its reflectance near 633 nm missed the measured one by 4 percentage points in the median, but by 19 to 28 in copper, TiN and AuAl₂, and in an earlier test by 38 in VN."}, "notes": ["The spectrum is that of independent particles, without local fields or spin–orbit coupling. The free electrons' damping isn't calculated, but taken as 0.1 eV. The transitions between bands are smeared by 0.1 eV, and their lifetimes, which would smooth peaks and dips, are left out.", "A reflectance is a flat surface's at normal incidence, and the colour is that of its mirror reflection in daylight. They and ε are means over polarisations. The film is free-standing and has that mean ε, and the sunlight is AM1.5G. The sphere is far smaller than the wavelength, and a value for a range is a mean over photon energy.", "r²SCAN misplaces the f levels of La, so the transitions from or to them are unreliable.", "The lowest plasmon is taken as the first energy at which ε₁ rises through zero with an ε₂ under 2, or under 5 if that zero is sharp. The strongest peak of energy loss can lie far higher. Over 8 eV ε₁ often grazes zero, so the plasmon can be many eV wide, and another zero could have counted. Its energy hasn't been tested against measurement."], "caution": "The crystal's structure or ground state is in some doubt; see the notes after the results.", "structure": {"cell": {"a": 5.549, "b": 8.866, "c": 7.973}, "sites": [["La", "4e", 0, 0.25, 0.4655], ["Pd", "4e", 0, 0.25, 0.8755], ["Pd", "8g", 0.25, 0.5052, 0.25], ["Si", "4a", 0, 0, 0]], "relaxed_in": "r²SCAN", "starting_structure": "a calculated one from the Alexandria database"}, "values": {"unscreened_plasma_energy_of_free_electrons_eV": 3.21, "least_unscreened_plasma_energy_over_polarisations_eV": 2.74, "polarisation_of_plasmon_and_onset": "along b", "lowest_plasmon_eV": 11.1, "interband_onset_eV": null, "reflectance_percent": {"450 nm": 49, "550 nm": 53, "633 nm": 55, "650 nm": 56}, "permittivity_at_633_nm": {"ε1": -0.28, "ε2": 19}, "interband_ε2": {"0.5 eV": 56, "0.75 eV": 43, "1 eV": 33, "1.25 eV": 26, "1.5 eV": 22, "2 eV": 19, "3 eV": 11, "5 eV": 5.9}, "plasmonic_quality_−ε1/ε2_at_633_nm": 0.01, "colour_CIELAB": {"L*": 78, "a*": -1, "b*": 5, "C*": 5}, "sunlight_absorbed_by_an_opaque_piece_percent": 43, "daylight_through_a_10_nm_film_percent": 26, "width_of_hyperbolic_range_eV": 0.0, "absorption_of_a_small_sphere_in_water_um2_per_um3": {"400 to 700 nm": 19, "700 to 1350 nm": 5.2}, "mean_interband_ε2_from_800_to_2500_nm": 34}, "ground_state": {"method": "r²SCAN", "program": "dft", "energy_above_hull_meV_per_atom": 83, "magnetic_order": "none"}, "notes_on_the_results": {"notes": ["The free electrons' plasma energy is 3.21 eV (2.7 along a, 3.5 along b and 3.3 along c). The plasmon is given for light polarised along b, where the crystal conducts best. That polarisation's ε₁ first rises through zero at 1.31 eV, but with an ε₂ of 18 that is too damped to count as a plasmon. The lowest zero that is sharp, or has little loss, is the plasmon at 11.10 eV.", "For light polarised along b, the ε₂ of the transitions between bands is already over 1 at 0.3 eV, the lowest energy that is looked at, so no onset is given. A clear window, in which it stays under 1 just above the plasmon, is looked for only where the plasmon lies under 5 eV.", "At 633 nm, by axis, ε is 5.5 + 25i along a, −0.57 + 19i along b and −5.7 + 14i along c. Depending on the polarisation, it reflects 54% along a, 53% along b and 58% along c, a contrast of 4 points by the unrounded values.", "The absorption of a small sphere of it in water has no strong, clear peak between 0.5 and 5 eV, but rises to 82 μm² per μm³ by 5 eV. The sphere's plasmon needs ε₁ near −3.5 and a small ε₂.", "From 0.59 eV to 2.16 eV, ε₁ is negative for one polarisation and positive for another, and that is the widest of several such stretches. But to count as hyperbolic it has to be larger in size than ε₂ in both, and no such range is 0.05 eV wide. Within that stretch it comes nearest at 1.25 eV, where ε is 12 + 24i along a, −1.8 + 18i along b and −19 + 37i along c.", "The remaining notes are on the crystal's structure and ground state.", "The crystal lies 83 meV per atom above another structure of this formula, one built by analogy with a form of LaPt₃Si, in space group P4mm."]}, "run_times": {"this_property": ["r²SCAN single point with independent-particle optics (10 atoms, 320 k-points, 80-point k-mesh for the optics, 181 bands, k·p interpolation between the k-points): 3.6 min on 4 vCPUs (Intel Xeon)."]}}